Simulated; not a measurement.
{"material": "amorphous Zn₅₄Sn₄₆ oxide", "family": "amorphous oxide semiconductors", "design": {"base": "Zn", "second": "Sn", "second_percent": 46, "third": null, "third_percent": 0, "fourth": null, "fourth_percent": 0}, "nominal_atomic_percent": {"O": 59.35, "Sn": 18.7, "Zn": 21.95}, "method": "One cell of this glass, which learned potentials quenched from the melt and DFT then relaxed. One cell's values scatter about the glass's. Springs kept the hot anions from pairing. So fast a quench leaves more disorder than a real glass has, and the composition may really crystallise or unmix. VASP then calculated the cells in r²SCAN+rVV10 at one k-point, without spin. A cell counts as relaxed if no force is over 0.15 eV/Å. A learned potential proposes how the ions follow a strain or a field, and directions in which it slides are pinned. That can leave one cell's modulus a fifth too high. The moduli are Voigt's averages, an upper bound. Neighbours are counted within 1.32 times the cation's usual distance to its three nearest anions, and their means are over the cations. The mean bond length averages each kind of bond's median. The formation energy is from the elements' crystals and molecules, whose runs had their own cutoff and k-meshes, with no correction. The electrons' responses are plain r²SCAN's. ε∞ is from our DFT code, by perturbation theory on a 3×3×3 mesh, with the cells as VASP had relaxed them. The ions' part of κ is VASP's, with Born charges from a finite field at one k-point. The spectrum is VASP's, of independent electrons on a 3×3×3 mesh, with the empty bands raised by HSE06's shift. Tauc's line is fitted where α is 30,000 to 200,000 per cm, and no gap is given where it ends well below the cells' lowest transitions. The index is at 633 nm, from our DFT code's ε∞, with that spectrum's dispersion.", "check_against_measurements": {"summary": "Against measurements on dense films and bulk glasses of oxides and oxynitrides, this method's mean error, and its root-mean-square error in a change, were: density 1% low and 5% (45 cases); Young's modulus 18% low and 21% (29 cases); index 1% high and 3% (34 cases); dielectric constant κ 3% low and 37% (76 cases); Tauc gap 13% low and 23% (31 cases, and 1 with no value). Over amorphous materials of all sorts, they were 1% high and 2% for 50 bond lengths, and 1% high and 13% for 53 coordination numbers. No formation energy or thermal conductivity was compared. Those cases had ε∞ from VASP's finite field at one k-point, so the index and κ with our DFT code's ε∞ haven't been compared with measurements.", "properties": {"density": {"bar": "met", "least_change_taken_as_resolved": "12%"}, "Young's modulus": {"bar": "missed, with an error in a change of 21% (23% among films), against a bar of 11% and 64% for predicting no change", "least_change_taken_as_resolved": "26%"}, "refractive index": {"bar": "missed, with an error in a change of 4.1% among films, against a bar of 3.5% and 19% for predicting no change", "least_change_taken_as_resolved": "7%"}, "dielectric constant κ": {"bar": "missed, with an error in a change of 37% (45% among films), against a bar of 15% and 90% for predicting no change", "least_change_taken_as_resolved": "57%"}, "mean bond length": {"bar": "missed, with an error in a change of 2.7% among films, against a bar of 2% and 22% for predicting no change", "least_change_taken_as_resolved": "4%"}, "mean coordination number": {"bar": "missed, with an error in a change of 13% (15% among films), against a bar of 10% and 69% for predicting no change", "least_change_taken_as_resolved": "17%"}}}, "atoms_in_the_cell": {"O": 60, "Sn": 19, "Zn": 22}, "density_g_per_cm3": 6.398, "youngs_modulus_gpa": 117.522, "mean_coordination": 5.268, "mean_bond_length_angstrom": 2.05, "formation_energy_ev_per_atom": -1.696, "static_dielectric_constant": 15.957, "refractive_index": 2.159, "bulk_modulus_gpa": 123.491, "shear_modulus_gpa": 43.806, "electronic_dielectric_constant": 4.392, "hse06_gap_between_levels_at_gamma_ev": 2.117, "failures": [], "structure_from_the_learned_potential": {"cubic_cell_side_angstrom": 10.67, "positions_angstrom": {"O": [[0.042, 6.374, 6.744], [9.193, 4.716, 4.172], [0.201, 8.341, 0.456], [7.645, 9.846, 3.23], [3.244, 1.136, 10.036], [2.686, 9.218, 10.299], [8.654, 5.0, 1.058], [7.551, 2.598, 9.705], [7.904, 8.666, 7.908], [2.89, 4.92, 2.353], [4.019, 1.967, 7.18], [0.541, 2.753, 2.389], [0.471, 5.807, 1.906], [1.313, 4.822, 4.681], [5.614, 9.104, 4.929], [0.569, 8.806, 8.046], [5.505, 1.499, 3.932], [4.549, 5.115, 7.124], [5.562, 1.974, 1.249], [2.166, 3.306, 10.618], [10.458, 10.506, 2.944], [8.97, 1.87, 4.908], [8.084, 2.234, 2.028], [1.442, 1.402, 7.734], [5.07, 9.936, 0.994], [8.092, 7.384, 10.355], [8.778, 5.169, 8.722], [10.06, 3.46, 6.698], [6.276, 0.237, 9.453], [6.229, 5.676, 9.408], [9.362, 0.872, 7.845], [6.895, 0.241, 6.472], [6.57, 3.858, 4.631], [5.67, 6.563, 4.114], [2.553, 10.607, 2.222], [4.279, 9.846, 7.633], [0.393, 7.735, 4.508], [8.3, 8.052, 5.189], [7.912, 5.665, 6.313], [0.247, 0.772, 0.208], [0.417, 6.077, 9.803], [3.254, 7.662, 2.825], [6.852, 3.0, 7.057], [10.452, 10.16, 5.792], [5.645, 4.583, 1.775], [3.763, 3.721, 4.86], [2.677, 7.299, 7.919], [3.277, 2.341, 2.239], [5.846, 7.219, 7.252], [2.839, 6.9, 5.377], [3.122, 6.442, 10.353], [1.974, 4.322, 7.743], [2.5, 9.62, 5.406], [5.346, 8.287, 9.559], [10.538, 3.327, 9.47], [8.176, 10.166, 0.532], [4.445, 3.753, 9.524], [1.481, 1.709, 4.825], [6.214, 7.435, 1.684], [8.855, 7.314, 2.741]], "Sn": [[7.162, 1.216, 0.384], [1.416, 8.085, 6.328], [7.665, 6.705, 8.274], [2.915, 2.711, 8.705], [6.701, 8.792, 0.294], [10.616, 1.498, 6.215], [1.865, 1.541, 0.99], [1.522, 7.78, 9.571], [4.34, 10.173, 9.624], [6.37, 3.026, 2.844], [7.011, 7.961, 3.555], [6.078, 9.193, 6.938], [2.177, 3.34, 3.612], [4.4, 6.472, 8.763], [9.534, 6.478, 5.018], [9.686, 6.801, 0.925], [8.285, 3.653, 5.729], [2.828, 5.027, 6.062], [0.019, 4.825, 8.145]], "Zn": [[9.524, 9.608, 7.478], [5.181, 2.623, 5.773], [9.653, 1.583, 3.074], [6.817, 5.739, 0.701], [7.441, 1.31, 7.984], [3.177, 8.879, 1.435], [9.975, 4.302, 2.456], [5.933, 5.72, 5.783], [2.994, 0.41, 6.651], [4.484, 6.05, 2.634], [1.854, 5.151, 0.569], [6.834, 0.227, 4.569], [10.101, 9.963, 1.117], [4.151, 3.582, 0.786], [10.645, 1.443, 9.148], [1.694, 6.483, 3.378], [9.483, 9.398, 4.204], [4.457, 0.669, 2.408], [3.923, 8.32, 4.539], [6.139, 3.744, 8.696], [1.515, 10.558, 3.927], [8.905, 3.842, 10.235]]}}, "structure_relaxed_by_dft": {"cubic_cell_side_angstrom": 10.65, "positions_angstrom": {"O": [[0.019, 6.367, 6.71], [9.182, 4.678, 4.16], [0.216, 8.306, 0.49], [7.678, 9.856, 3.214], [3.262, 1.14, 10.017], [2.66, 9.218, 10.27], [8.607, 4.988, 1.054], [7.516, 2.581, 9.679], [7.863, 8.659, 7.908], [2.865, 4.897, 2.348], [4.016, 1.98, 7.17], [0.541, 2.733, 2.388], [0.446, 5.777, 1.908], [1.294, 4.811, 4.681], [5.598, 9.111, 4.869], [0.549, 8.778, 8.049], [5.538, 1.494, 3.935], [4.537, 5.102, 7.109], [5.561, 1.969, 1.244], [2.152, 3.287, 10.607], [10.467, 10.48, 2.947], [8.896, 1.821, 4.901], [8.09, 2.252, 2.029], [1.448, 1.398, 7.724], [5.057, 9.903, 1.004], [8.099, 7.387, 10.32], [8.745, 5.152, 8.687], [10.036, 3.439, 6.668], [6.292, 0.178, 9.468], [6.22, 5.672, 9.385], [9.353, 0.866, 7.845], [6.907, 0.244, 6.464], [6.557, 3.871, 4.608], [5.663, 6.556, 4.089], [2.575, 10.568, 2.227], [4.293, 9.843, 7.603], [0.376, 7.733, 4.489], [8.26, 8.047, 5.194], [7.893, 5.653, 6.284], [0.266, 0.765, 0.224], [0.395, 6.065, 9.774], [3.231, 7.634, 2.815], [6.84, 2.987, 7.036], [10.442, 10.12, 5.799], [5.615, 4.586, 1.767], [3.753, 3.716, 4.849], [2.667, 7.283, 7.906], [3.294, 2.329, 2.262], [5.822, 7.21, 7.221], [2.818, 6.898, 5.367], [3.097, 6.427, 10.347], [1.958, 4.319, 7.725], [2.503, 9.601, 5.402], [5.299, 8.246, 9.556], [10.509, 3.327, 9.444], [8.201, 10.152, 0.528], [4.416, 3.799, 9.497], [1.465, 1.705, 4.825], [6.228, 7.457, 1.673], [8.827, 7.264, 2.777]], "Sn": [[7.17, 1.21, 0.401], [1.389, 8.084, 6.316], [7.64, 6.695, 8.233], [2.903, 2.716, 8.689], [6.702, 8.797, 0.253], [10.59, 1.479, 6.216], [1.894, 1.516, 1.002], [1.513, 7.758, 9.564], [4.328, 10.141, 9.597], [6.353, 3.035, 2.829], [6.977, 7.995, 3.548], [6.069, 9.176, 6.865], [2.162, 3.332, 3.609], [4.38, 6.447, 8.751], [9.49, 6.467, 4.97], [9.648, 6.784, 0.937], [8.261, 3.648, 5.712], [2.814, 5.026, 6.048], [0.005, 4.822, 8.115]], "Zn": [[9.486, 9.579, 7.487], [5.181, 2.61, 5.755], [9.654, 1.568, 3.075], [6.78, 5.75, 0.704], [7.433, 1.304, 7.987], [3.199, 8.846, 1.421], [9.923, 4.257, 2.426], [5.907, 5.708, 5.754], [2.987, 0.421, 6.637], [4.453, 6.02, 2.655], [1.817, 5.13, 0.564], [7.017, 0.355, 4.57], [10.1, 9.934, 1.128], [4.131, 3.59, 0.784], [10.628, 1.437, 9.154], [1.671, 6.474, 3.362], [9.497, 9.353, 4.192], [4.48, 0.643, 2.439], [3.909, 8.308, 4.521], [6.113, 3.743, 8.663], [1.537, 10.527, 3.922], [8.867, 3.837, 10.202]]}}, "run_times": ["r²SCAN response to a field in our DFT code, 4 runs (98 to 101 atoms): 26 to 32 s each on one H100."]}